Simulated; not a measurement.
{"formula": "Y4GeSbSe2", "space_group": "P2/m", "property": "relaxed structure and formation energy", "method": {"name": "r²SCAN+rVV10", "program": "dft"}, "notes": ["A learned potential took the relaxation's first steps, and DFT finished it. No distortion of lower symmetry was looked for, except any that an order of spins or orbitals brings, so the crystal may be unstable against one.", "The values with spin–orbit coupling rest on a further run, with no atom moved. All the others leave it out.", "The hull is built from a list of measured and predicted phases of these elements, in the same method. Most of those were relaxed by a learned potential and then loosely by DFT, which in a few left the potential's cell as it was.", "In our tests the cohesive energies of 22 transition metals missed by 0.4 eV per atom on average, and a compound carries its elements' errors in proportion.", "The states at the Fermi level are averaged over about 0.1 eV.", "A label such as Y1 counts that element's sites, in the structure's order.", "The formation energy is relative to hcp Y (ferromagnetic in r²SCAN+rVV10, unlike the real metal; the moments lower that metal by about 40 meV per Y atom), diamond Ge, rhombohedral Sb and trigonal Se.", "Our list of phases has no other structure of this formula, so none was compared."], "structure": {"cell": {"a": 7.208, "b": 4.172, "c": 7.263, "beta": 109.41}, "sites": [["Y", "2m", 0.2485, 0, 0.7622], ["Y", "2n", 0.2412, 0.5, 0.2361], ["Ge", "1a", 0, 0, 0], ["Sb", "1f", 0, 0.5, 0.5], ["Se", "1e", 0.5, 0.5, 0], ["Se", "1g", 0.5, 0, 0.5]], "relaxed_in": "r²SCAN+rVV10", "before_relaxation": {"source": "a calculated one from the Alexandria database", "space_group": "P2/m", "cell": {"a": 7.248, "b": 4.199, "c": 7.307, "beta": 109.45}, "sites": [["Y", "2m", 0.249, 0, 0.7626], ["Y", "2n", 0.2418, 0.5, 0.2363], ["Ge", "1a", 0, 0, 0], ["Sb", "1f", 0, 0.5, 0.5], ["Se", "1e", 0.5, 0.5, 0], ["Se", "1g", 0.5, 0, 0.5]]}}, "values": {"formation_energy_eV_per_atom": -1.698, "energy_above_hull_meV_per_atom": 35, "cohesive_energy_eV_per_atom": 5.4, "band_gap_eV": 0.0, "states_at_fermi_level_per_eV_per_atom": 0.23, "unenhanced_sommerfeld_coefficient_mJ_per_K2_per_mol_of_atoms": 0.53, "density_g_per_cm3": 5.71, "volume_Å3_per_atom": 25.75, "magnetic_order": "none", "formation_energy_with_spin_orbit_eV_per_atom": -1.698, "band_gap_with_spin_orbit_eV": 0.0, "states_at_fermi_level_with_spin_orbit_per_eV_per_atom": 0.23, "dimensions_of_bonding": 3, "is_polar": false, "nearest_neighbours_Å": {"Y–Ge": 2.87, "Y–Se": 2.92, "Y–Sb": 2.99}, "neighbours": {"Y1": "1 Ge at 2.87 Å, 3 Se (2 at 2.92 and 1 at 3.03 Å) and 2 Sb at 2.99 Å", "Y2": "2 Ge at 2.89 Å, 3 Se (1 at 2.92 and 2 at 3.02 Å) and 1 Sb at 2.99 Å", "Ge": "6 Y (2 at 2.87 and 4 at 2.89 Å) [octahedron]", "Sb": "6 Y at 2.99 Å [octahedron, angles 87 to 93°]", "Se1": "6 Y at 2.92 Å [SeY₆ octahedron]", "Se2": "6 Y (4 at 3.02 and 2 at 3.03 Å) [SeY₆ octahedron]"}, "shortest_distances_of_other_pairs_Å": {"Y–Y": 3.99}, "lowest_mixture_of_other_formulas": [{"formula": "Y3GeSe2", "space_group": "Immm", "share_of_atoms": 0.75, "formation_energy_eV_per_atom": -1.843, "structure_is_from": "OQMD"}, {"formula": "YSb", "space_group": "Fm-3m", "share_of_atoms": 0.25, "formation_energy_eV_per_atom": -1.405, "structure_is_from": "the Materials Project"}], "energy_above_that_mixture_meV_per_atom": 35}, "notes_on_the_results": {"notes": ["Through its 3 Se, each Y shares edges with 3 Y, and corners with 9 Y (Y–Se–Y 87 to 180°). That count leaves out Ge and Sb.", "No lower state came from starting with parallel spins."], "on_the_method": {"known_error": "On compounds with a large volume per atom in our tests, it missed measured formation enthalpies by 0.06 eV per atom and volumes by 1.7% on average. Its competing phases and elements may have used any of our builds. Put on one zero, their energies agreed within 0.13 meV per atom in nine of ten, but about one magnetic run in fifty ended in another state."}}, "run_times": {"relaxation_and_ground_state": ["The learned potential PET-MAD, first guess at the structure, which DFT may not use (8 atoms): 12 s on 4 vCPUs (AMD EPYC).", "r²SCAN+rVV10 single point, 2 runs (8 atoms): 8 s (144 k-points, light settings) and 16 s (48 k-points, spin-polarised) on 4 vCPUs (AMD EPYC).", "r²SCAN+rVV10 single point, 3 runs (8 atoms): from 7 s (144 k-points, spin-polarised, light settings) to 11 s (420 k-points) on 16 vCPUs, summing to 26 s.", "r²SCAN+rVV10 relaxation (8 atoms, 200 k-points, 5 steps): 13 s on 16 vCPUs (AMD EPYC).", "r²SCAN+rVV10 single point with band energies (8 atoms, 240 k-points, bands at 324 k-points): 15 s on 16 vCPUs (AMD EPYC).", "r²SCAN+rVV10 single point with density of states (8 atoms, 96 k-points, 768-point k-mesh for the density of states): 6 s on 16 vCPUs (AMD EPYC).", "r²SCAN+rVV10+SOC single point with density of states (8 atoms, 96 k-points, 768-point k-mesh for the density of states): 35 s on 16 vCPUs (AMD EPYC).", "Together these used 28 vCPU-minutes."]}}